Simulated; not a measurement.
{"title": "Al(CH₃)₃(g) → Al(CH₃)₂* + CH₃*, at an adatom and the nearest rest atom (bare Al and bare Al) on AlN(0001)-2×2 with Al adatoms", "sort": "dissociative adsorption", "process": "epitaxy on AlN from the vapour, or its doping, pretreatment or contamination", "equation": "Al(CH₃)₃(g) → Al(CH₃)₂* + CH₃*", "surface": "AlN(0001)-2×2 with Al adatoms: the face that ends in Al, with one adatom over a second-layer atom (the T4 site) and one rest atom in each 2×2 unit. It is clean. The site is an adatom and the nearest rest atom (Al and Al), which are bare. In the equation, * marks a group on the surface.", "molecules": ["trimethylaluminium"], "series": [{"series": "dissociative adsorption, as the crystal changes (reaction: Al(CH₃)₃(g) → Al(CH₃)₂* + CH₃*; face: (0001)-2×2 with metal adatoms; cover of the other sites: none; site: an adatom and the nearest rest atom)", "what_changes": "the crystal", "here": "AlN, at an adatom and the nearest rest atom (bare Al and bare Al)"}, {"series": "dissociative adsorption, as the reaction changes (crystal: AlN; face: (0001)-2×2 with metal adatoms; cover of the other sites: none; at an adatom and the nearest rest atom (bare Al and bare Al))", "what_changes": "the reaction", "here": "Al(CH₃)₃(g) → Al(CH₃)₂* + CH₃*"}, {"series": "dissociative adsorption, as the face changes (reaction: Al(CH₃)₃(g) → Al(CH₃)₂* + CH₃*; crystal: AlN; cover of the other sites: none)", "what_changes": "the face", "here": "(0001)-2×2 with metal adatoms, at an adatom and the nearest rest atom (bare Al and bare Al)"}], "method": {"slab": "The slab has 8 atomic layers, and was built at the bulk's r²SCAN+rVV10 lattice constants. Its lowest two layers are held, as is the underside's ending of H on three dangling bonds in four and BF₃ on the fourth. The top's reconstruction and cover were chosen, and weren't tested against others. For this record DFT relaxed all but the 45 held atoms of the slab's 120 (Al₅₁B₃N₄₈H₉F₉), in a periodic cell of 10.75 by 10.75 Å at 120° (1.00 nm²) that is 27.5 Å high. Any DFT that went into making the slab beforehand, as for its lattice constants, was done in our DFT code, another plane-wave PAW code.", "dft": "Plane-wave PAW DFT in VASP 6.6.1, with a cutoff of 500 eV, a 2×2 mesh of k-points shifted from Γ by 0.5 and 0.5 of a step, Gaussian smearing of 0.02 eV and a dipole correction. Each gas is one molecule in a box, at the same cutoff. The PAW datasets are VASP's Al, B_GW, C_GW_new, F_GW_new, H_GW and N_GW_new, whose projectors are applied in real space on slabs. Structures were converged on r²SCAN+rVV10's own forces, to 0.03 eV/Å unless a doubt says otherwise, by our optimiser, in which a learned potential only chooses the next point. Each energy is then a single point from a fresh start, with its total moment held at a whole number. Where a closed shell on a slab had orbitals that polarise easily, or a narrow gap, a start with opposed moments was tried too, and a triplet if that won, if the gap was narrow or, in r²SCAN+rVV10, if one atom had filled and empty levels close together. A molecule with a small gap was tried at other total moments. Other methods began from r²SCAN+rVV10's moments, and on a slab kept an open shell's total. The lowest state is given, and that search can miss a lower one. The values in HSE06-D3(BJ), rev-vdW-DF2 and RPBE are such single points on r²SCAN+rVV10's structures, and not those methods' own minima or saddles. RPBE has no dispersion term, so can put a state that dispersion binds, as it does a large adsorbed molecule, far too high. Short launches in RPBE start each run, seed its spins, and print the charges of r²SCAN+rVV10's orbitals, which they then hold still. Their energies and forces, of which VASP can warn, aren't used.", "search": "Paths were searched with the potential PET-MAD (PET-MAD-S 1.6, learned from r²SCAN without spin), with D3(BJ) added. From 2 choices of reacting atoms it relaxed 100 poses with the bonds half made, tried to climb from 6 of them to saddles, and drove the bonds from 10 other starts, and found 5 paths, repeats included. The choices were of these sorts: Al(CH₃)₂ goes to the Al adatom and CH₃ to the Al rest atom; Al(CH₃)₂ goes to the Al rest atom and CH₃ to the Al adatom. One of the lowest paths was then tried in DFT. A lower path, or another reaction altogether, may exist. Any barrier between the gas and the path's start wasn't searched for in DFT."}, "known_errors": ["This sort of step missed our check against measurements. Against 3 measured activation energies of hydrides' and HCl's sticking on Si(001) and Ge(001), with zero-point terms added and the lowest of our mechanisms for each, r²SCAN+rVV10 was off by 0.33 eV on average (98% of their mean size), and too low in each. On the same structures the error was 0.26 eV (77%) in HSE06-D3(BJ), 0.21 eV (62%) in rev-vdW-DF2, 0.19 eV (57%) in RPBE. An apparent activation energy of sticking is only a rough measure of the saddle's energy from the gas. These checks, and any counts of repeated searches, are from calculations in our DFT code, another code. On our DFT code's structures for 81 cases, VASP's barriers and energies differed from that code's by a mean 0.016 eV in r²SCAN+rVV10 (1.4% of their mean size), by 0.009 eV or less in HSE06-D3(BJ) and RPBE (under 1%), and by 0.031 eV in rev-vdW-DF2 (3%). In the 38 quickest of 64 cases that were repeated whole, r²SCAN+rVV10's values differed by a median 0.013 eV (1%). But three of those searches ended with another path or site, and had values up to fourfold, or 1.5 eV, apart.", "In 94 random steps of this kind, a second search with two to four times the tries found a path more than 0.1 eV lower, or one with no barrier, in 6, where barriers averaged 1.0 eV. Six slower ones hadn't ended, and neither search can find a mechanism that wasn't among its routes.", "In our DFT code, a finer k-mesh moved barriers and reaction energies by under 0.01 eV on average (under 1%), and by 0.17 eV at most.", "Energies are electronic ones, extrapolated to no smearing, with no zero-point, thermal or entropy terms and no spin–orbit coupling. They hold for this slab and coverage, and the slab's size wasn't varied for this case."], "doubts": ["Some of these results are doubtful; see the notes after them."], "reacting_bonds": {"site_and_mechanism": "Al(CH₃)₂ goes to the Al rest atom and CH₃ to the Al adatom", "bonds_to_form": ["Al121–Al3", "C122–Al119"], "bonds_to_break": ["Al121–C122"]}, "outcome": "No barrier was found along this path. DFT followed it downhill to the reacted state. It starts 0.12 eV below the reactants apart, with the gas's nearest atom 4.3 Å from one of the surface's. That took a rough scan of the bonds' lengths out of a shallow minimum, which rose by no more than 0.01 eV. The gas can also stay whole, as the adsorbed complex, and the barrier from that is unknown.", "values": [{"quantity": "barrier from the path's start to its end", "definition": "No saddle was found, in r²SCAN+rVV10. The other methods didn't test that.", "eV": {"r²SCAN+rVV10": 0.0}}, {"quantity": "adsorption energy", "definition": "The energy of the adsorbed complex less that of the reactants apart. It's negative where the gas binds, before it reacts. Only places near the reacting sites were searched.", "eV": {"r²SCAN+rVV10": -2.11, "HSE06-D3(BJ)": -2.39, "rev-vdW-DF2": -1.87, "RPBE": -0.87}, "agreement": "The slab's 3 methods with dispersion agree on the sign, and span 0.52 eV, or 25% of r²SCAN+rVV10's value. RPBE, without dispersion, has the same sign as r²SCAN+rVV10."}, {"quantity": "reaction energy", "definition": "The energy of the path's end less that of the reactants apart. It's negative where the step releases energy. The product is the minimum in which this path ends, and may not be the lowest.", "eV": {"r²SCAN+rVV10": -2.56, "HSE06-D3(BJ)": -2.88, "rev-vdW-DF2": -2.4, "RPBE": -1.49}, "agreement": "The slab's 3 methods with dispersion agree on the sign, and span 0.48 eV, or 19% of r²SCAN+rVV10's value. RPBE, without dispersion, has the same sign as r²SCAN+rVV10."}], "notes": ["HSE06-D3(BJ)'s exact exchange is on VASP's coarser grid (PRECFOCK = Fast). "], "states": {"about": "All of these are r²SCAN+rVV10's, unless a key names another method. An atom's number is its place in the cell, and a bonded neighbour is any atom within about 1.3 times the sum of the covalent radii, which at a saddle can be a mere contact. Energies count from the surface before the step, with any arriving gas far away. Stiff vibrations are the harmonic ones above 1300 cm⁻¹, of the atoms around the reacting bonds alone. A slab's gap and edges are those of the whole thin slab at its k-points, surface states and underside included, so they aren't the material's own. Those points omit Γ, so they can overstate even the slab's gap, and serve only to compare states. Where a molecule has no bound empty level, its LUMO is a state of its box. The dipole is the whole cell's, and is positive where its positive end is on top. Bader's charges are from VASP's smooth valence density, in basins that critic2 found, and in tests lay up to 0.23 e from those of our DFT code (about 6% of Si's, and 10% of H's). Bader's charges are left out where their basins were doubtful, and on a slab with covalent bonds between like atoms, where their signs can mislead. Hirshfeld's are on another scale, and are usually several times smaller. ", "in_order": [{"state": "the surface before the step", "is": "a minimum", "bonded_neighbours_Å": {"Al3": "N17 1.86, N13 1.86, N15 1.86", "Al119": "Al6 2.53, Al4 2.53, Al1 2.53"}, "hirshfeld_charges_e": {"Al3": 0.49, "Al119": -0.02}, "gap_eV": {"r²SCAN+rVV10": 1.51, "HSE06-D3(BJ)": 1.88}, "band_edges_from_the_vacuum_eV": {"r²SCAN+rVV10": {"highest_filled": -4.51, "lowest_empty": -3.0}, "HSE06-D3(BJ)": {"highest_filled": -4.66, "lowest_empty": -2.78}}, "dipole_e_Å": 0.69}, {"state": "the arriving gas", "is": "a molecule of AlC₃H₉", "lengths_Å": {"Al121–C122": 1.95}, "stiff_vibrations_per_cm": [1437, 1438, 2999, 3067, 3095], "bonded_neighbours_Å": {"Al121": "C130 1.95, C122 1.95, C126 1.95", "C122": "H124 1.09, H125 1.09, H123 1.10, Al121 1.95"}, "bader_charges_e": {"Al121": 2.25, "C122": -0.7}, "hirshfeld_charges_e": {"Al121": 0.58, "C122": -0.28}, "homo_lumo_gap_eV": {"r²SCAN+rVV10": 5.74, "HSE06-D3(BJ)": 6.4}}, {"state": "the adsorbed complex", "is": "a minimum off the path, the lowest that was found with the gas whole and none of the step's bonds parted, which may lie at another site", "energy_eV": -2.11, "lengths_Å": {"Al121–C122": 2.01, "Al121–Al119": 2.54, "C126–Al119": 2.08}, "stiff_vibrations_per_cm": [1421, 1472, 2728, 2944, 3033], "bonded_neighbours_Å": {"Al119": "C126 2.08, Al4 2.53, Al121 2.54, Al1 2.57, Al6 2.83", "Al121": "C130 1.96, C122 2.01, C126 2.26, Al119 2.54, Al6 2.78", "C122": "H123 1.10, H125 1.11, H124 1.12, Al121 2.01, Al3 2.35", "C126": "H127 1.09, H128 1.10, H129 1.10, Al119 2.08, Al121 2.26"}, "hirshfeld_charges_e": {"Al119": 0.06, "Al121": 0.3, "C122": -0.24, "C126": -0.22}, "gap_eV": {"r²SCAN+rVV10": 1.55, "HSE06-D3(BJ)": 1.95}, "dipole_e_Å": 0.9, "other_bonds_since_the_reactants": "Al3–C122, Al3–H124, Al6–Al121, Al119–Al121 and Al119–C126 formed"}, {"state": "the path's start", "is": "no minimum, but the point from which DFT's free relaxation began, as the potential's search placed it", "energy_eV": -0.12, "lengths_Å": {"Al121–Al3": 7.14, "C122–Al119": 5.07, "Al121–C122": 1.95}}, {"state": "the path's end", "is": "a minimum", "energy_eV": -2.56, "lengths_Å": {"Al121–Al3": 2.99, "C122–Al119": 1.97, "Al121–C122": 3.74}, "stiff_vibrations_per_cm": [1430, 1437, 2997, 3072, 3096], "bonded_neighbours_Å": {"Al3": "N17 1.90, N13 1.90, N15 1.91, C126 2.11", "Al119": "C122 1.97, Al4 2.63, Al6 2.65, Al1 2.84", "Al121": "C130 1.97, C126 2.12, Al1 2.78, Al11 2.78, Al118 3.10", "C122": "H125 1.09, H124 1.09, H123 1.10, Al119 1.97"}, "hirshfeld_charges_e": {"Al3": 0.4, "Al119": 0.11, "Al121": 0.26, "C122": -0.27}, "gap_eV": {"r²SCAN+rVV10": 0.98, "HSE06-D3(BJ)": 1.39}, "dipole_e_Å": 0.63, "other_bonds_since_the_reactants": "Al1–Al121, Al3–C126, Al11–Al121 and Al118–Al121 formed"}]}, "structures": {"about": "Positions in Å of the reacting groups and the atoms that hold them, with the vacuum along +z. The slab is periodic in its plane, so two bonded atoms may be printed a cell apart. The minima and saddles are r²SCAN+rVV10's.", "the path's start": "Al1 3.60 0.03 16.16; Al3 0.90 1.55 15.94; Al4 6.24 1.55 16.16; Al6 3.60 3.07 16.16; Al11 0.86 -1.55 16.16; N13 1.80 -0.01 15.50; N15 -0.91 1.55 15.49; N17 1.80 3.11 15.50; Al118 -0.90 -1.55 17.98; Al119 4.48 1.55 17.98; Al121 3.19 0.12 22.55; C122 4.88 1.00 23.00; H123 4.98 2.01 22.62; H124 4.95 1.07 24.10; H125 5.76 0.43 22.70; C126 1.65 1.20 22.02; H127 1.92 2.06 21.38; H128 0.87 0.64 21.51; H129 1.19 1.63 22.92; C130 3.03 -1.81 22.80; H131 3.00 -2.06 23.87; H132 2.14 -2.24 22.35; H133 3.90 -2.34 22.40", "the path's end": "Al1 3.59 0.04 16.13; Al3 0.92 1.55 16.16; Al4 6.16 1.50 16.20; Al6 3.62 3.00 16.20; Al11 0.93 -1.52 16.05; N13 1.79 0.04 15.42; N15 -0.89 1.57 15.55; N17 1.80 3.12 15.54; Al118 -0.88 -1.57 17.95; Al119 4.55 1.63 18.28; Al121 1.90 -0.25 18.32; C122 4.51 1.60 20.25; H123 5.23 2.36 20.59; H124 3.55 1.87 20.69; H125 4.82 0.64 20.67; C126 0.87 1.60 18.27; H127 1.62 1.86 19.03; H128 0.64 2.64 17.95; H129 -0.06 1.30 18.77; C130 1.83 -0.82 20.20; H131 0.87 -0.55 20.66; H132 1.93 -1.91 20.28; H133 2.61 -0.37 20.81"}, "notes_on_the_results": {"doubts": ["Off the path, the search met a minimum at -2.26 eV in r²SCAN+rVV10, in which bonds have already changed (Al121–C122 parted). So there may be an easier way, and no value counts from it."]}, "run_times": ["relaxations with the learned potential PET-MAD and D3(BJ) (120 atoms): 44 s on 8 vCPUs (AMD EPYC).", "search for the step's paths with the learned potential PET-MAD and D3(BJ) (133 atoms): 4,024 s on 16 vCPUs (AMD EPYC).", "r²SCAN+rVV10 relaxation in VASP, with the learned potential PET-MAD choosing the steps, 4 runs (120 to 133 atoms): 1,085 to 3,915 s each on 32 vCPUs (AMD EPYC, Intel Xeon).", "r²SCAN+rVV10 single point in VASP, after a rough start in RPBE, 6 runs (120 to 133 atoms): 323 to 446 s each on 32 vCPUs (AMD EPYC).", "r²SCAN+rVV10 relaxation of a molecule in VASP, with the learned potential PET-MAD choosing the steps (13 atoms): 961 s on 8 vCPUs (Intel Xeon).", "r²SCAN+rVV10 single point of a molecule in VASP, after a rough start in RPBE (13 atoms): 158 s on 8 vCPUs (AMD EPYC).", "r²SCAN+rVV10 search for saddles and their ends in VASP, with the learned potential PET-MAD choosing the steps (133 atoms): 11,473 s on 32 vCPUs (AMD EPYC).", "rev-vdW-DF2 single point of a molecule in VASP, after a rough start in RPBE (13 atoms): 60 s on 8 vCPUs (Intel Xeon).", "RPBE single point of a molecule in VASP, after a rough start in RPBE (13 atoms): 38 s on 8 vCPUs (AMD EPYC).", "HSE06-D3(BJ) single point of a molecule in VASP, after a rough start in RPBE (13 atoms): 53 s on 8 vCPUs (Intel Xeon).", "rev-vdW-DF2 single point in VASP, after a rough start in RPBE, 3 runs (120 to 133 atoms): 211 to 456 s each on 16 vCPUs (AMD EPYC, Intel Xeon).", "RPBE single point in VASP, after a rough start in RPBE, 3 runs (120 to 133 atoms): 285 to 440 s each on 16 vCPUs (AMD EPYC).", "HSE06-D3(BJ) single point in VASP, after a rough start in RPBE, 3 runs (120 to 133 atoms): 1,385 to 4,807 s each on 32 vCPUs (AMD EPYC, Intel Xeon).", "r²SCAN+rVV10 force constants by finite differences in VASP, 3 runs (120 to 133 atoms): 6,438 to 9,486 s each on 32 vCPUs (AMD EPYC).", "r²SCAN+rVV10 force constants by finite differences in VASP (13 atoms): 2,917 s on 8 vCPUs (AMD EPYC)."]}